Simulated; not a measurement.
{"formula": "Y2Si", "space_group": "P-62m", "property": "electric field gradients and quadrupole couplings", "method": {"name": "r²SCAN", "program": "dft", "known_error": "In our tests on 74 crystals, none a known magnet or with a U, 83 quadrupole couplings lay typically 10% from the measured ones, but small ones can be far off, and in four salts with nearly degenerate d orbitals Fe's Mössbauer splittings were mostly 1.6 to 3 times too large."}, "notes": ["The gradients are for atoms at rest. Vzz is the tensor's principal value of largest size. A site's number counts its element's sites in the structure's order.", "The gradients are those of the magnetic state, whose order, uneven filling of the orbitals or slight distortion can give a site a gradient or an asymmetry that the structure's symmetry forbids. Where it makes a site's atoms differ, the largest is given.", "The remaining notes are on the crystal's structure and ground state.", "r²SCAN can give a metal moments that are too large, or that the real one lacks, and can choose the wrong order."], "caution": "Some of these results are doubtful; see the notes after them.", "values": {"sites": {"Y1": {"Vzz_1e21_V_per_m2": 1.6, "asymmetry": 0.03}, "Y2": {"Vzz_1e21_V_per_m2": -3.58, "asymmetry": 0.76}, "Si1": {"Vzz_1e21_V_per_m2": -2.78, "asymmetry": 0.0, "Vzz_axis": "along c"}, "Si2": {"Vzz_1e21_V_per_m2": 1.47, "asymmetry": 0.0, "Vzz_axis": "along c"}}}, "structure": {"cell": {"a": 7.886, "c": 4.249}, "sites": [["Y", "3f", 0.4094, 0, 0], ["Y", "3g", 0.7454, 0, 0.5], ["Si", "1a", 0, 0, 0], ["Si", "2d", "1/3", "2/3", 0.5]], "relaxed_in": "r²SCAN", "starting_structure": "a calculated one from the Open Quantum Materials Database"}, "ground_state": {"method": "r²SCAN", "program": "dft", "energy_above_hull_meV_per_atom": 35, "magnetic_order": "ferromagnetic"}, "notes_on_the_results": {"notes": ["By Löwdin's projections, Si1's p orbital along the axis of Vzz holds 1.13 electrons, and the two across it 1.10 each on average; Si2's p orbital along the axis of Vzz holds 1.08 electrons, and the two across it 1.13 each on average. These counts move charge from anions to cations, so they compare only between sites with like neighbours, and to about 0.03 electron. In our tests an imbalance of under 0.2 electron followed the gradient poorly.", "At Y1 and Y2, a coarser mesh of k-points may change the gradient by up to a quarter, or by 0.04 × 10²¹ V/m² where it is small."]}, "run_times": {"this_property": ["r²SCAN single point with electric field gradients, 2 runs (9 atoms, spin-polarised): 36 s (960 k-points) and 67 s (2,299 k-points) on 16 vCPUs (AMD EPYC).", "r²SCAN single point (9 atoms, 588 k-points, spin-polarised): 33 s on 16 vCPUs (AMD EPYC).", "Together these used 36 vCPU-minutes."]}}